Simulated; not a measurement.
{"formula": "Ta2S", "space_group": "P4/nmm", "property": "relaxed structure and formation energy", "method": {"name": "r²SCAN+rVV10", "program": "dft", "known_error": "On layered crystals in our tests, it missed measured formation enthalpies by 0.08 eV per atom and volumes by 1.9% on average. Its competing phases and elements may have used any of our builds. Put on one zero, their energies agreed within 0.13 meV per atom in nine of ten, but about one magnetic run in fifty ended in another state."}, "notes": ["A learned potential took the relaxation's first steps, and DFT finished it. No distortion of lower symmetry was looked for, except any that an order of spins or orbitals brings, so the crystal may be unstable against one.", "The values with spin–orbit coupling rest on a further run, with no atom moved. All the others leave it out.", "The hull is built from a list of measured and predicted phases of these elements, in the same method. Most of those were relaxed by a learned potential and then loosely by DFT, which in a few left the potential's cell as it was.", "In our tests the cohesive energies of 22 transition metals missed by 0.4 eV per atom on average, and a compound carries its elements' errors in proportion.", "The states at the Fermi level are averaged over about 0.1 eV.", "A label such as Ta1 counts that element's sites, in the structure's order.", "The formation energy is relative to bcc Ta and orthorhombic S₈."], "values": {"formation_energy_eV_per_atom": -0.696, "energy_above_hull_meV_per_atom": 50, "cohesive_energy_eV_per_atom": 7.28, "band_gap_eV": 0.0, "states_at_fermi_level_per_eV_per_atom": 0.61, "unenhanced_sommerfeld_coefficient_mJ_per_K2_per_mol_of_atoms": 1.44, "density_g_per_cm3": 12.9, "volume_Å3_per_atom": 16.9, "magnetic_order": "none", "formation_energy_with_spin_orbit_eV_per_atom": -0.703, "band_gap_with_spin_orbit_eV": 0.0, "states_at_fermi_level_with_spin_orbit_per_eV_per_atom": 0.48, "dimensions_of_bonding": 3, "is_polar": false, "nearest_neighbours_Å": {"Ta–S": 2.53}, "neighbours": {"Ta1": "1 S at 2.68 Å and 13 Ta (8 at 2.81 to 2.90 and 5 at 3.26 to 3.31 Å)", "Ta2": "5 S (4 at 2.53 and 1 at 3.32 Å) and 9 Ta (4 at 2.90, 1 at 3.26 and 4 at 3.31 Å)", "S": "6 Ta (4 at 2.53, 1 at 2.68 and 1 at 3.32 Å)"}, "lowest_mixture_of_other_formulas": [{"formula": "Ta3S2", "space_group": "Aem2", "share_of_atoms": 0.741, "formation_energy_eV_per_atom": -0.89, "structure_is_from": "the Materials Project"}, {"formula": "Ta6S", "space_group": "P-1", "share_of_atoms": 0.259, "formation_energy_eV_per_atom": -0.333, "structure_is_from": "the Materials Project"}], "energy_above_that_mixture_meV_per_atom": 50}, "measured": ["Measured on Ta2S (Pbcm): volume 17.35 Å³/atom (diffraction)."], "structure": {"origin_choice": 2, "cell": {"a": 3.309, "c": 9.259}, "sites": [["Ta", "2c", 0.25, 0.25, 0.0839], ["Ta", "2c", 0.25, 0.25, 0.7314], ["S", "2c", 0.25, 0.25, 0.3733]], "relaxed_in": "r²SCAN+rVV10", "before_relaxation": {"source": "a calculated one from the Alexandria database", "space_group": "P4/nmm", "origin_choice": 2, "cell": {"a": 3.331, "c": 9.616}, "sites": [["Ta", "2c", 0.25, 0.25, 0.0806], ["Ta", "2c", 0.25, 0.25, 0.7423], ["S", "2c", 0.25, 0.25, 0.3626]]}}, "notes_on_the_results": {"notes": ["Through its 1 S, Ta1 shares corners with 5 Ta (Ta–S–Ta 67 to 180°). Through its 5 S, Ta2 shares edges with 8 Ta, and corners with 9 Ta (Ta–S–Ta 67 to 180°).", "The strongest bonds, judged by their lengths, form layers, but the longer bonds between those, of which the shortest is Ta–S at 3.32 Å, add up to enough for the network to count as three-dimensional. They wouldn't if all were about 0.1 Å longer, so calling it three-dimensional says little about how firmly the layers hold.", "Another structure of this formula, a measured one (COD 2106954) in space group Pbcm, lies 28 meV per atom below the crystal. That structure has a formation energy of −0.724 eV per atom and 17.4 Å³ per atom, and is listed with 36 atoms in its primitive cell. On its own mesh of k-points, that structure's gap is zero in r²SCAN+rVV10.", "No lower state came from starting with parallel or opposed spins."]}, "run_times": {"relaxation_and_ground_state": ["The learned potential PET-MAD, first guess at the structure, which DFT may not use (6 atoms): 14 s on 4 vCPUs (AMD EPYC).", "r²SCAN+rVV10 single point, 9 runs: from 6 s (6 atoms, 324 k-points, light settings) to 20 s (12 atoms, 162 k-points, spin-polarised, light settings) on 4 vCPUs (AMD EPYC), summing to 1.7 min.", "r²SCAN+rVV10 single point, 2 runs (12 atoms, 192 k-points, spin-polarised, light settings): 11 to 12 s each on 16 vCPUs (AMD EPYC).", "r²SCAN+rVV10 relaxation, 2 runs (6 atoms, 384 k-points): 10 s (2 steps) and 25 s (10 steps) on 4 vCPUs (AMD EPYC).", "r²SCAN+rVV10 relaxation (6 atoms, 864 k-points, 8 steps): 13 s on 16 vCPUs (AMD EPYC).", "r²SCAN+rVV10 single point with band energies (6 atoms, 432 k-points, bands at 205 k-points): 16 s on 4 vCPUs (AMD EPYC).", "r²SCAN+rVV10 single point with density of states (6 atoms, 216 k-points, 1,728-point k-mesh for the density of states): 11 s on 4 vCPUs (AMD EPYC).", "r²SCAN+rVV10+SOC single point with density of states (6 atoms, 216 k-points, 1,728-point k-mesh for the density of states): 10 s on 16 vCPUs (AMD EPYC).", "Together these used 24 vCPU-minutes."]}}